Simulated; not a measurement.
{"property": "XPS core-level shifts at a defect", "host": "wurtzite AlN", "formula": "AlN", "space_group": "P6_3mc", "defect": "Ga on a site of Al next to Ti on a site of Al", "symbol": "Ga_Al–Ti_Al(+1)", "charge": 1, "series": ["Core-level shifts of Ti in wurtzite AlN", "Core-level shifts of Ga in wurtzite AlN", "Core-level shifts of the host's atoms around a guest on a site of Al next to Ti on a site of Al in wurtzite AlN"], "method": "Every value is calculated by DFT, and not measured, in the plane-wave PAW program VASP 6.6.1. The cell has 160 sites, on a lattice from r²SCAN in our DFT code, with one mean-value k-point, a cutoff of 410 eV, a finer grid for the density than usual and the PAW files Al_GW, Ga_d_GW, N and Ti_sv. The start is the lowest state of this charge in an earlier search of many sites, shapes and spins, in r²SCAN and HSE06. Its relaxation is in the meta-GGA r²SCAN, as a closed shell. That state's bonds, charges and core levels are used to choose at most three atoms, within 5.5 Å of the defect. On that structure, r²SCAN, the screened hybrid HSE06 and the GGA PBEsol give each one's binding energy as the difference of two total energies (ΔSCF), without and with a whole core hole. Its electron leaves the cell, the valence electrons relax, and the atoms and the other core electrons are held. The hole has no spin, and there is no spin–orbit coupling. Such an energy holds a constant of the PAW file, so only its shift is given, from a reference in the same supercell. Our own code aligns each cell with the perfect one by its far atoms' core levels, and takes out the potential of a charged defect's images, as Kumagai and Oba's point charges (Phys. Rev. B 89, 195205) in the crystal's calculated static permittivity. Bader charges are from critic2, with the smooth valence density summed in the whole density's basins, so they can differ from all-electron ones. The warm-ups start from neutral atoms' density, which in a charged cell draws a harmless warning from VASP's mixer (BRMIX).", "definitions": "A positive shift is to a higher binding energy. It's that between two peaks of one sample, with one Fermi level, in the limit of few defects. A defect that moves the Fermi level also moves all the peaks together, which isn't counted. A charged defect's own potential is counted, with no screening by free carriers or by a nearby defect of the other sign. The initial-state part is from the Kohn–Sham core level in the ground state, and the screening part is the rest, which is negative where the electrons screen the hole better than at the reference. The final state is the one that an SCF with a closed shell reached, and there are no satellites, widths or intensities. Few atoms lie beside a dilute defect, so a shift doesn't show that its peak could be seen. A small v is a vacancy.", "lab_check": "This method missed its lab check, whose mark was a mean miss of 25%. On 36 shifts of a host's atom with one or two known bonds changed, r²SCAN's mean miss was 0.63 eV, or 56% of the measured shifts' mean size (59% in HSE06 and 52% in PBEsol). Of the 34 that were measured at 0.3 eV or more, it gave 33 the right sign and 1 almost no shift, but it gave the smaller shift of Si–H in silicon the wrong sign. All are lines of O, C, Si, Ge or As, so no metal's line was checked, and none was measured at a lone defect in a bulk crystal. They are of the same bond at a surface, at an interface or in a film, where its strain, screening and charge differ. Our shift was too large in 13 of the 14 where our defect was charged (mostly O–H), and too small in 15 of the 22 where it was neutral. On 6 shifts between two forms of a guest, mostly in heavily doped or implanted samples, r²SCAN's mean miss was 2.55 eV (89%), with every sign right. Most of that miss is from two shifts in SiO₂ between forms of opposite charge, which it made about 2.5 times too large.", "known_error": "In our tests in r²SCAN, a cell about twice as large moved 35 shifts at 16 charged defects by a mean 0.02 eV (1.5% of their mean size) and at most 0.08, and 12 shifts at 6 neutral ones by a mean 0.04 eV (6%) and at most 0.15, at a deep defect in silicon. A cutoff of 600 eV with harder PAW files for the light elements moved 20 shifts by a mean 0.01 eV (0.7%). Like atoms' core levels in the perfect cells differ by up to 0.04 eV, and mostly by under 0.01, so a shift of under 0.1 eV means little. Searching 61 defects again, with three times the random moves, found a lower state at 7 of their 183 stable charges (4%).", "lines": [{"line": "Ti 2p", "atom": "Ti1", "which": "the defect's own Ti", "neighbours_in_r²SCAN": "4 N at 1.92 Å", "Bader_charge_in_r²SCAN_e": 2.02, "against": "the line of Ti_Al(+1) in the same crystal", "shift_eV": {"r²SCAN": -0.05, "HSE06": -0.04, "PBEsol": -0.05}, "agreement_between_methods": "The three methods agree that it's within 0.1 eV of zero. They span 0.01 eV.", "parts_in_r²SCAN_eV": {"initial_state": -0.03, "screening": -0.02}, "alignment_and_images_included_in_r²SCAN_eV": -0.01, "reference_sites_in_r²SCAN": [{"neighbours": "4 N at 1.92 to 1.93 Å", "Bader_charge_e": 2.02}]}, {"line": "Ga 2p", "atom": "Ga2", "which": "the defect's own Ga", "neighbours_in_r²SCAN": "4 N at 1.93 to 1.99 Å", "Bader_charge_in_r²SCAN_e": 1.6, "against": "the line of Ga_Al(0) in the same crystal", "shift_eV": {"r²SCAN": 0.58, "HSE06": 0.59, "PBEsol": 0.56}, "agreement_between_methods": "The three methods agree on the sign. They span 0.03 eV, or 5% of their mean size.", "parts_in_r²SCAN_eV": {"initial_state": 0.61, "screening": -0.03}, "alignment_and_images_included_in_r²SCAN_eV": 0.43, "reference_sites_in_r²SCAN": [{"neighbours": "4 N at 1.94 to 1.95 Å", "Bader_charge_e": 1.6}]}, {"line": "N 1s", "atom": "N6", "which": "the N whose bonds the defect changes most, or one of several such, which is on or near a site of its own, 1.9 Å from the nearest part of the defect", "neighbours_in_r²SCAN": "2 Al at 1.91 Å, 1 Ti at 1.92 Å and 1 Ga at 1.99 Å", "Bader_charge_in_r²SCAN_e": -1.96, "against": "the line of N in the perfect crystal", "shift_eV": {"r²SCAN": 0.84, "HSE06": 0.88, "PBEsol": 0.84}, "agreement_between_methods": "The three methods agree on the sign. They span 0.04 eV, or 5% of their mean size.", "parts_in_r²SCAN_eV": {"initial_state": 1.27, "screening": -0.43}, "alignment_and_images_included_in_r²SCAN_eV": 0.44, "reference_sites_in_r²SCAN": [{"neighbours": "4 Al at 1.89 to 1.90 Å", "Bader_charge_e": -2.41}]}], "structure_in_r²SCAN": {"shape": "One Ti lies on a 4-fold site of Al, with 4 N at 1.92 Å. One Ga lies on a 4-fold site of Al, with 4 N at 1.93 to 1.99 Å. Those two atoms are 3.15 Å apart.", "largest_force_eV_per_Å": 0.01, "triplet_above_the_closed_shell_at_this_structure_and_k_point_eV": 4.21, "nearest_and_most_shifted_atoms": {"columns": "atom, x, y and z (Å from the defect's middle), Bader charge (e), and initial-state shift (eV; Al 2p, Ga 2p, N 1s and Ti 2p) from its own site in the perfect crystal, or for one of the defect's own atoms from its reference", "rows": ["Ti1 0.794 -0.459 -1.281 +2.02 -0.03", "Ga2 -0.793 0.459 1.281 +1.60 +0.61", "N3 2.382 0.461 -1.835 -2.14 +1.02", "N4 0.792 -2.296 -1.835 -2.14 +1.02", "N5 -0.801 0.462 -1.833 -2.14 +1.03", "N6 0.834 -0.482 0.642 -1.96 +1.27", "N7 -0.763 2.285 0.649 -2.20 +0.67", "N8 -2.359 -0.482 0.649 -2.20 +0.67", "N9 -0.760 0.438 3.218 -2.20 +0.64", "N10 0.790 -0.457 -4.279 -2.41 +0.64", "Al11 -2.324 -0.461 3.768 +2.41 +0.30", "Al12 -0.762 2.244 3.769 +2.41 +0.30", "Al13 2.363 0.450 -3.762 +2.42 +0.55", "Al14 0.791 -2.274 -3.762 +2.42 +0.56", "Al15 -0.781 0.451 -3.761 +2.41 +0.57", "Al16 -3.885 0.443 1.266 +2.41 +0.31"]}, "references": {"Ga_Al(0)": "One Ga lies on a 4-fold site of Al, with 4 N at 1.94 to 1.95 Å.", "Ti_Al(+1)": "One Ti lies on a 4-fold site of Al, with 4 N at 1.92 to 1.93 Å."}, "primitive_cell_Å": ["3.1071 0.0000 0.0000", "-1.5536 2.6908 0.0000", "0.0000 0.0000 4.9789"], "supercell_matrix": [[-4, 0, 0], [1, -2, 2], [2, 5, 0]], "nearest_image_Å": 12.4}, "run_times": ["r²SCAN relaxation in VASP, with core levels and a triplet's single point, 3 runs (160 atoms): 632 to 936 s each on 16 vCPUs (AMD EPYC).", "r²SCAN relaxation of the perfect cell in VASP, with core levels (160 atoms): 212 s on 16 vCPUs (AMD EPYC).", "r²SCAN single point in VASP, and its Bader charges in critic2, 4 runs (160 atoms): 311 to 478 s each on 16 vCPUs (AMD EPYC, Intel Xeon).", "r²SCAN single points without a core hole and with each, in VASP, from a semilocal warm-up, 4 runs (160 atoms): 349 to 1,492 s each on 16 vCPUs (AMD EPYC, Intel Xeon).", "HSE06 single point without a core hole, in VASP, from a semilocal warm-up, 4 runs (160 atoms): 533 to 705 s each on 16 vCPUs (AMD EPYC, Intel Xeon).", "HSE06 single point with a core hole, in VASP, from a semilocal warm-up, 6 runs (160 atoms): 332 to 1,742 s each on 16 vCPUs (AMD EPYC, Intel Xeon).", "PBEsol single points without a core hole and with each, in VASP, from a semilocal warm-up, 4 runs (160 atoms): 110 to 518 s each on 16 vCPUs (AMD EPYC, Intel Xeon).", "PBEsol single point without a core hole, in VASP, from a semilocal warm-up (160 atoms): 184 s on 16 vCPUs (AMD EPYC)."]}